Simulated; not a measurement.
{"title": "A matched pair for the selective deposition of Co: CoCp₂, with no inhibitor, on TiN(100) and on SiO₂", "precursor": "CoCp₂ [bis(cyclopentadienyl)cobalt]", "co-reactant": "H₂ [hydrogen]", "series": ["Selective deposition: CoCp₂ [bis(cyclopentadienyl)cobalt], with no inhibitor, on two surfaces. The first is each member in turn, and the second is amorphous SiO₂ with 4.1 OH per nm²", "Selective deposition: each precursor, with no inhibitor, on two surfaces. The first is bare TiN(100), and the second is amorphous SiO₂ with 4.1 OH per nm²"], "method": "Plane-wave PAW DFT, on periodic slabs. Learned potentials quenched any glass and proposed the poses and paths, and r²SCAN+rVV10 refined the lowest, so it gives the structures, bond lengths and charges. The other functionals' energies are single points on those structures, with hybrids only where the slab has a gap. A lower pose or path may exist, and only a few sorts of first reaction were searched.", "known_errors": "Such calculations failed our test of whether they predict a measured selectivity. A kinetic rule, which we fixed beforehand, turned their energies into a call of growth on one surface, on the other, or with no selectivity. It was right for 22 of 50 published cases (44%), where always saying “no selectivity” is right for 25. Of the 25 selective cases it got 6 and had 3 backwards, and it called 9 of the other 25 selective. Where all the functionals agreed it was right for 19 of 38. On 24 further cases it got 11, as does that same guess. This tests the slabs, the energies and that rule together, and says nothing of any one energy's accuracy. The simpler comparisons of rates that are given here weren't tested themselves, and neither they nor the methods' agreement should be read as a forecast of whether or where a film grows. Each surface is one small, ideal patch, which is taken to stay as it is. A rate is that of the most reactive site that was found, however scarce, so a face with few such sites can seem as reactive as one with many. Steps, grain boundaries, dirt, later reactions, the precursor's decomposition in the gas and the growth of nuclei are left out, so a ratio of first steps' rates isn't a film's selectivity. This method's transition states missed our check against measurements: r²SCAN+rVV10 put 18 of 19, mostly of small molecules on silicon and metals, lower against the gas than experiments do, and was off by 0.38 eV on average (76% of their mean size, or 3.7 decades in a rate at 250 °C), and rev-vdW-DF2 by 0.30 eV (59%). A second check judged r²SCAN+rVV10's mean errors by pass marks that we fixed beforehand. Its measurements are mostly of small molecules, and its desorptions mostly of weakly bound ones, near 200 K. The 55 free-energy barriers to desorption from metals were 22% off, mostly too high, which passes, but is no better than guessing one value for all (rev-vdW-DF2 was 30% off, mostly too low, and misses). Without Au and Ag r²SCAN+rVV10's error is 32%, which would miss. The 31 on bare oxides and graphite were 18% off, which passes (rev-vdW-DF2 was 29% off, and misses). The 20 prefactors of desorption were 1.5 decades off, mostly too high, which only just passes, but is no better than guessing one value for all. The 16 free-energy barriers to a first reaction on metals were 26% off, mostly too low, which misses (rev-vdW-DF2 was 26% off, mostly too low, and misses). The 14 free-energy barriers to a layer's decomposition on metals were 51% off, mostly too high, which misses, and is no better than guessing one value for all (rev-vdW-DF2 was 50% off, and misses). The worst was four times too high, in a perfect layer that left its fragments no free site, and 3 more layers gave no value. The 10 chances that a precursor reacts at a collision were 4.2 decades off, too high in 8, which misses, and is no better than guessing one value for all (rev-vdW-DF2 was 4.0 decades off, too high in 8, and misses). About half of those references are our estimates from the dose that saturates a face, whereas the calculation is for its best site. The 12 chances that H₂ or CH₄ reacts at a collision with a metal were 1.6 decades off, too high in 12, which passes (rev-vdW-DF2 was 1.0 decades off, too high in 10, and passes). The 43 full layers' densities were 27% off, which misses. On metals the outcome was right for 42 of 43 molecules that react on heating, and 18 of 27 that leave whole, which misses. Another 5 of its slowest cases hadn't ended. No rate was checked for a precursor of Mo, Ru or Hf, on a native oxide, or for any precursor on a layer. The SiO₂ slab isn't in its lowest form. The values here count from the slab as it was prepared, unless they say otherwise.", "definitions": "Energies are electronic ones, in eV, with no zero-point term. A binding energy, a top and a reaction energy count from the surface and the molecule apart, and are negative where they lie lower. A reaction's top is its highest saddle, or what stands in for one, and its products may lie higher still. Its barrier is that top above the whole molecule's bound state, as it's given. No barrier was searched between that state and the gas or a path's start, so the desorption barrier is taken as the binding's size. A reaction's values are those of the site where its path was followed, and its product may lie lower at another. A table of the fastest reaction's rates takes each method's own fastest at each temperature. A star marks what is bound to the surface, and ·H a molecule or ligand that has taken up a hydrogen.", "rates": {"about": "Rates are by transition-state theory, from each named method's energies on r²SCAN+rVV10's structures, with a value for each temperature. The spread is the range of the methods' logarithms. rev-vdW-DF2 and optB88-vdW are close kin, so their agreement shows little. Gases are ideal, with their translation, rigid rotation, symmetry number and spin. Calculated vibrations are r²SCAN+rVV10's harmonic ones, of the whole molecule and of the surface's light atoms that it engages. A small imaginary one counts as real, and any under 50 cm⁻¹ is raised to that. Estimated vibrations come from a rule of ours, which turns a gas's rigid motions into soft vibrations and is fitted to calculated ones, so their prefactors are only typical ones. On 919 calculated states, most of them outside that fit, it misses the free energy's thermal part by 12% on average (about 13-fold in a rate at 280 °C), and by far more with bulky ligands, so it's shifted to match a like calculated state where there is one. Where H₂ meets a precursor's fragment, the estimate for a top or an added product is instead the median of the like calculated ones, which misses those by 7% on average. Every site is taken to cover 0.2 nm², to match the calculated one, to ignore its neighbours and to trap each molecule that strikes it while it's empty. Desorption follows from that by detailed balance. “At once” marks a constant over kT/h, about 10¹³ s⁻¹, where this theory fails and no spread is given. A reaction's rate is how fast an unreacted site is converted for good, if that were its only reaction. A product can fall back until its by-product leaves, or until a further step uses it up, which is assumed to take a second. Only the time that a site spends unreacted is counted, so a rate can exceed that step's. An H atom that splits off an arriving molecule on a metal is assumed not to return. The rate includes the wait for a molecule, so it can't exceed the collisions, and methods that all reach that limit may still differ on the barrier. Tunnelling, other conformers and a weakly bound molecule's free gliding are left out, so the spread isn't the whole error. These are single steps on an ideal face, and not rates of growth.", "celsius": [150, 250, 350], "pressures_Pa": {"precursor": 10, "co-reactant": 100}}, "surfaces": {"TiN(100)": {"is": "bare TiN(100)", "work_function_eV": {"r²SCAN+rVV10": 2.79}}, "SiO₂": {"is": "amorphous SiO₂ with 4.1 OH per nm²", "note": "This is one patch of 1.5 nm² of one glass, whose sites differ from each other and from other patches'. It has strained small rings, and hollows about 5 Å deep.", "slab's_band_edges_from_the_vacuum_eV": {"r²SCAN+rVV10": {"highest_filled": -8.15, "lowest_empty": -1.93}, "HSE06-D3(BJ)": {"highest_filled": -9.09, "lowest_empty": -1.75}}}}, "precursor_on_the_clean_surfaces": {"TiN(100)": {"cell": "1.16 nm², 104 atoms before the gas, 3×3 k-points and 510 eV", "whole_molecule": {"shortest_distances_Å": {"its C to the face's Ti": 2.74}, "its_most_stretched_bond": "Co–C, by 4%", "bader_charge_of_the_bound_molecule_e": -0.26, "binding_energy_eV": {"r²SCAN+rVV10": -0.98, "rev-vdW-DF2": -0.79, "optB88-vdW": -0.93, "spread": "0.19 eV (19%)"}, "vibrations": "calculated", "desorption": {"log10_prefactor_per_second_at_250_C": 16.9, "log10_rate_constant_per_second": {"r²SCAN+rVV10": [6.2, 8.3, 9.7], "rev-vdW-DF2": [8.5, 10.1, 11.2], "optB88-vdW": [6.8, 8.8, 10.0], "spread": [2.3, 1.8, 1.5]}}}, "fastest_reaction_by_r²SCAN+rVV10_at_250_C": {"equation": "CoCp₂ → Co(C₅H₅)* + C₅H₅*", "doubts": ["Some of these results are doubtful; see the notes after them."], "sort": "scission of its Co–C₅H₅ bond", "lengths_at_its_top_Å": {"Co–C, parting": 3.63}, "bader_charge_of_the_gas's_atoms_at_its_end_e": -0.9, "barrier_eV": {"r²SCAN+rVV10": 0.59, "rev-vdW-DF2": 0.86, "optB88-vdW": 0.73, "spread": "0.27 eV (46%)"}, "top_eV": {"r²SCAN+rVV10": -0.38, "rev-vdW-DF2": 0.07, "optB88-vdW": -0.2, "spread": "0.45 eV (118%)"}, "reaction_energy_eV": {"r²SCAN+rVV10": -2.7, "rev-vdW-DF2": -2.64, "optB88-vdW": -2.84, "spread": "0.20 eV (7%)"}, "vibrations": "calculated", "log10_prefactor_per_second_at_250_C": 12.9, "notes_on_the_results": {"doubts": ["An approximate top stands in for its transition state, so its rate is rough.", "Its top is a saddle that a separate search of ours found, and wasn't converged again here.", "Its reaction energy is that of a lower form of the product, to which no way was calculated."]}}, "log10_rate_of_the_fastest_reaction_per_site_per_second": {"r²SCAN+rVV10": [4.0, 3.4, 2.9], "rev-vdW-DF2": [-1.1, -0.9, -0.8], "optB88-vdW": [2.1, 1.7, 1.4], "spread": [5.1, 4.3, 3.7]}, "other_reactions": [{"equation": "CoCp₂ → C₁₀H₉Co* + H*, by C–H scission, with the H going to the face's N", "no_result": "DFT followed it, but its top, its product or its rate was unsound, so its values are left out. As calculated it wasn't clearly faster than those that are given, though it might be."}]}}, "co_reactant_on_the_clean_surface": {"TiN(100)": {"cell": "1.16 nm², 104 atoms before the gas, 3×3 k-points and 510 eV", "whole_molecule": {"shortest_distances_Å": {"its H to the face's Ti": 2.24}, "bader_charge_of_the_bound_molecule_e": -0.02, "binding_energy_eV": {"r²SCAN+rVV10": -0.18, "rev-vdW-DF2": -0.12, "optB88-vdW": -0.13, "spread": "0.06 eV (33%)"}, "vibrations": "calculated", "desorption": {"log10_rate_constant_per_second": {"r²SCAN+rVV10": ["at once", "at once", "at once"], "rev-vdW-DF2": ["at once", "at once", "at once"], "optB88-vdW": ["at once", "at once", "at once"]}}}, "fastest_reaction_by_r²SCAN+rVV10_at_250_C": {"equation": "H₂ → H* + H*, on the face's metal atoms", "doubts": ["Some of these results are doubtful; see the notes after them."], "sort": "scission of its H–H bond on the face's metal atoms", "lengths_at_its_top_Å": {"H–H, parting": 1.4}, "bader_charge_of_the_gas's_atoms_at_its_end_e": -1.01, "barrier_eV": {"r²SCAN+rVV10": 1.18, "rev-vdW-DF2": 1.27, "optB88-vdW": 1.26, "spread": "0.09 eV (8%)"}, "top_eV": {"r²SCAN+rVV10": 1.01, "rev-vdW-DF2": 1.16, "optB88-vdW": 1.13, "spread": "0.15 eV (15%)"}, "reaction_energy_eV": {"r²SCAN+rVV10": 0.34, "rev-vdW-DF2": 0.64, "optB88-vdW": 0.52, "spread": "0.30 eV (88%)"}, "vibrations": "calculated", "log10_prefactor_per_second_at_250_C": 12.2, "notes_on_the_results": {"doubts": ["By r²SCAN+rVV10 at 250 °C its H could return within a second, so its rate holds only if that H is carried off."]}}, "log10_rate_of_the_fastest_reaction_per_site_per_second": {"r²SCAN+rVV10": [-7.3, -5.1, -3.6], "rev-vdW-DF2": [-9.1, -6.6, -4.8], "optB88-vdW": [-8.8, -6.3, -4.6], "spread": [1.8, 1.5, 1.2]}, "other_reactions": [{"equation": "H₂ → H* + H*, with one H going to the face's N", "r²SCAN+rVV10": {"top_eV": 0.68, "reaction_energy_eV": 0.59}, "notes_on_the_results": {"doubts": ["At 250 °C its product mostly falls back."]}}]}}, "comparison": {"about": "These are calculated steps on ideal slabs, and no forecast of whether or where a film grows, even where the methods agree. A rule that we built on such steps called 22 of 50 published cases of selective deposition rightly (44%), where always saying “no selectivity” gets 25. What follows comes from the same states as the rates above. The precursor's uptake is how often an empty site gains it for at least a second. Where the bound molecule stays that long, every collision is assumed to count, less any that a calculated saddle before that state turns back. Otherwise it's the collisions times the chance of its likeliest reaction that leaves its central atom there. It has a range where a product can fall back or carry that atom off, or where the whole molecule, if it ignored its neighbours, would fill most sites but leaves within a second, as the further step that uses that state up takes a second or no time. Where r²SCAN+rVV10 has a by-product leave within that second, its calculated exit is the further step, and gives no range.", "log10_of_the_precursor's_uptake_on_TiN(100)_over_that_on_SiO₂": {"r²SCAN+rVV10": [5.5, 4.5, 3.9], "rev-vdW-DF2": [6.1, 4.0, 2.6], "optB88-vdW": [5.0, 3.1, 1.8], "spread": [1.1, 1.4, 2.1]}, "at_250_C": "By r²SCAN+rVV10, on TiN(100) the precursor is taken up by reacting (CoCp₂ → Co(C₅H₅)* + C₅H₅*), at very roughly 10^3 s⁻¹. On TiN(100) the top is approximate, so the rate is rough. On TiN(100) part of that reaction's way has no calculated top, so the rate may be too high. On SiO₂ the precursor is taken up by reacting (O–H* + CoCp₂ → O–Co(C₅H₅)* + CpH), at about 10^-1 s⁻¹. Its calculated uptake is at least tenfold faster on TiN(100) by all 3 methods."}, "run_times": {"about": "Measured hours of all the calculations that this pair draws on, most of which other records share. A card is a GPU.", "programs": ["dft", "dft", "PET-MAD-S 1.6.0", "simple-dftd3 1.7"], "r²SCAN+rVV10": {"core_hours": 2345.75, "card_hours": 0.24}, "rev-vdW-DF2": {"core_hours": 95.65}, "optB88-vdW": {"core_hours": 100.45}, "HSE06-D3(BJ)": {"core_hours": 49.64}, "ωB97M-V": {"core_hours": 105.04}, "searches, and other runs": {"core_hours": 230.75, "card_hours": 0.1}}}